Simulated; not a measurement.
{"step": "Rh(cod)(Cp)* + O* → Rh(Cp)* + cyclo[CH(O)CH2CH2CHCHCH2CH2CH]*", "abbreviations": {"cod": "1,5-cyclooctadiene, C8H12", "Cp": "cyclopentadienyl, C5H5"}, "face": "Rh(111)", "about": "Part of a network of reactions for the thermal atomic layer deposition of Rh on itself. The slab was cut from the crystal at rev-vdW-DF2's lattice (a = 3.811 Å), and is 6.6 Å thick, with its lowest 50% of atoms held. In rev-vdW-DF2's tests of this slab with Cl, CO and an adatom, a finer k-mesh than the energies' moved an energy of adsorption by up to 0.01 eV (0.6%), a wider cell (where the site was the same) by 0.04 eV (2.1%), and more held layers by 0.06 eV (3.0%), where the percentages are of those energies' mean size. The clean slab has no moment in rev-vdW-DF2, but r²SCAN+rVV10 has a magnetic state that is 3 meV an atom lower, which isn't used.", "method": "Plane-wave PAW DFT in our DFT code. rev-vdW-DF2 made the structures and vibrations, from starts that learned potentials proposed, and r²SCAN+rVV10, optB88-vdW and RPBE are single points on those structures. optB88-vdW is close kin to rev-vdW-DF2, so their agreement shows little, and RPBE has no dispersion, so it binds large fragments too weakly. A star marks what is adsorbed. Each fragment is alone in its cell on a clean face, where a film that grows is crowded and rough. Energies are electronic, with no zero-point energy unless they say so. The slab is Rh100, with its lowest 50 atoms held, in a cell of 1.57 nm² by 25 Å, with a dipole correction. Its k-mesh is 2×2 shifted for structures and 3×3 for energies, which are extrapolated from a Gaussian smearing of 0.2 eV. Each energy had a search for lower electronic states. rev-vdW-DF2's also tested for a magnet, and the other methods have spin only where it found one. Wavenumbers are with the slab held still, so by the reduced mass the stretch of a bond to one of its atoms is too low, by up to about half where that atom is much the lighter. Reactants and products are each at their lowest found, and apart, from runs that aren't among those timed here. For a metal complex that any cycle doses, a whole silane, H2, O2, O3 and N2O, that is only among the forms in which it lands from the gas. Atoms count as bonded within 1.22 times the sum of their covalent radii plus 0.1 Å, and hollows of different stacking aren't told apart.", "search": "The learned potential PET-MAD began 64 scans, and refined the lowest. Another learned potential climbed from 32 copies of the lowest tops. DFT tried 1 of the lowest paths, and a lower one may exist. Moves between sites and conformers are taken to be faster than the step. One calculator jumped between all these structures, which is the likely cause of any warning on its trajectory's energy.", "known_errors": ["Against 15 barriers of small molecules on Ru, Rh, Ir and NiAl, derived from measurements (three are those of functionals that match molecular beams, one of them RPBE), the mean absolute error was 0.41 eV (46% of the mean size) in rev-vdW-DF2, 0.50 (55%) in r²SCAN+rVV10, 0.35 (39%) in optB88-vdW and 0.16 (18%) in RPBE. On average rev-vdW-DF2 put the 7 from the gas 0.56 eV (77%) too low, the 5 splittings on the surface 0.29 eV (31%) too low and the 3 recombinations 0.28 eV (22%) too high. In rev-vdW-DF2, 29 differences between them of over 0.2 eV (0.87 on average) were 58% off, and 86% had the right sign. So rev-vdW-DF2 missed our pass mark (0.2 eV and 25%, with differences under 50% off and 85% right in sign). RPBE met it. Trends between faces are barely tested. No measured case had a halogen, a precursor or a large ligand, or was on Mo or a silicide.", "In all 26 whole reactions that were checked against tabulated enthalpies (of metal halides, carbonyls and RuO₄), all four methods put the way from the gaseous precursor to the film too far uphill, by a mean 1.6 to 1.9 eV a molecule (47% to 57% of the mean size). Their spread doesn't show this error, and how it's shared among the steps is unknown.", "A random 162 steps were searched again on PET-MAD alone, about three times as hard and from another seed. In rev-vdW-DF2 its top was over 0.1 eV lower (about 14% of a typical barrier) in 24, and that much higher in 11. Only 10 of the lower ones were converged saddles that lead to the products, and those were at most 0.5 eV lower.", "As a test of the program alone, VASP made r²SCAN+rVV10 single points on the same structures for 1099 steps of smaller fragments without spin. Its barriers differed from our DFT code's by a mean 0.004 eV (0.6% of their mean size), and by at most 0.03."], "outcome": "On the lowest proposed path DFT couldn't converge this step's saddle, so the barrier is only an estimate, which may be too high or too low. The top is no stationary point: DFT relaxed it with its reacting coordinates held where PET-MAD's path was highest, and with springs on any other bond within the adsorbate that was about to part. Its distances from the slab were held too, as a first relaxation slid away from that point or was otherwise unsound. ", "reaction_energy_eV": {"rev-vdW-DF2": -0.6, "r²SCAN+rVV10": -0.77, "optB88-vdW": -0.69, "RPBE": 0.09, "range": "0.86 eV, 160% of their mean size (0.17 eV without RPBE)", "signs": "differ, but only by RPBE's"}, "in_rev-vdW-DF2": {"apart": {"Rh(cod)(Cp)*": "C to 1 Rh (×5)", "O*": "O to 3 Rh", "Rh(Cp)*": "Rh to 3 Rh", "cyclo[CH(O)CH2CH2CHCHCH2CH2CH]*": "O to 2 Rh; C to 1 Rh (×3)"}, "at_the_top": {"bonds_to_the_slab_Å": {"C2–Rh(s)": [2.27], "H3–Rh(s)": [1.88], "C4–Rh(s)": [2.21], "H5–Rh(s)": [1.9], "O32–Rh(s)": [1.99, 1.99, 2.02]}, "own_bonds_Å": {"Rh1–C2": 2.28, "Rh1–C4": 2.19, "C2–C4": 1.47, "C4–C6": 1.52, "C6–C9": 1.54, "Rh1–C12": 2.27, "C9–C12": 1.52, "Rh1–C14": 2.32, "C12–C14": 1.4, "C14–C16": 1.54, "C2–C19": 1.5, "C16–C19": 1.51, "Rh1–C22": 2.25, "Rh1–C24": 2.17, "C22–C24": 1.45, "Rh1–C26": 2.25, "C24–C26": 1.43, "Rh1–C28": 2.26, "C26–C28": 1.43, "Rh1–C30": 2.27, "C22–C30": 1.42, "C28–C30": 1.44}, "bader_charge_e": -0.49, "bader_charges_e": {"Rh1": 0.48, "C2": -0.2, "C4": -0.22, "C6": 0.03, "C9": 0.06, "C12": -0.07, "C14": -0.09, "C16": 0.05, "C19": 0.07, "C22": -0.08, "C24": -0.1, "C26": -0.08, "C28": -0.1, "C30": -0.09, "O32": -0.79}, "work_function_eV": {"clean": 5.42, "with_it": 3.97}, "d_band_centre_of_the_bonded_atoms_when_clean_eV": -1.77, "largest_move_of_a_slab_atom_Å": 0.1, "wavenumbers_cm-1": "29 40 62 65 70 110 121 140 162 182 212 223 247 266 291 308 314 321 335 349 352 364 394 465 478 508 548 563 634 681 743 769 774 777 793 798 804 840 843 848 873 878 882 893 918 935 949 973 977 993 1014 1029 1033 1047 1055 1084 1093 1126 1167 1176 1190 1207 1212 1234 1278 1290 1309 1317 1319 1322 1324 1349 1367 1382 1400 1402 1420 1462 1480 2318 2339 2576 2675 2890 2952 2956 2961 3016 3023 3031 3042 3053 3077 3123 3149 3153"}}, "notes": ["Rh(cod)(Cp)* is taken as it lands from the gas, with no full bond from its Rh to the slab. A form with one may be much lower, and may be the one in which it lands on another face.", "Whatever has over nine atoms other than H is in a wider cell than the rest. Each energy is taken against its own cell's clean slab."], "run_times": ["a search for a fragment's poses with the learned potential PET-MAD (131 atoms): 1,422 s on 16 vCPUs (AMD EPYC).", "a search for a step's saddles with the learned potential PET-MAD (132 atoms): 5,859 s on 16 vCPUs (AMD EPYC).", "rev-vdW-DF2 search for a saddle and its ends in our DFT code, with the learned potential PET-MAD choosing the steps (132 atoms): 4,103 s on 16 vCPUs (AMD EPYC).", "rev-vdW-DF2 relaxation of a slab in our DFT code (100 atoms): 59 s on 16 vCPUs (AMD EPYC).", "rev-vdW-DF2 single point on a slab in our DFT code, with a search for lower electronic states, 3 runs (100 to 132 atoms): 37 to 2,136 s each on 16 vCPUs (AMD EPYC, Intel Xeon).", "r²SCAN+rVV10 single point on a slab in our DFT code, with a search for lower electronic states, 2 runs (100 to 132 atoms): 352 to 458 s each on 16 vCPUs (AMD EPYC).", "optB88-vdW single point on a slab in our DFT code, with a search for lower electronic states, 2 runs (100 to 132 atoms): 75 to 124 s each on 16 vCPUs (AMD EPYC).", "RPBE single point on a slab in our DFT code, with a search for lower electronic states, 2 runs (100 to 132 atoms): 57 to 95 s each on 16 vCPUs (AMD EPYC).", "searches for saddles and their ends with a learned potential, and not DFT (132 atoms): 36 s on one shared H100.", "rev-vdW-DF2 relaxation of a held top in our DFT code, with the learned potential PET-MAD choosing the steps (132 atoms): 1,069 s on 16 vCPUs (Intel Xeon).", "rev-vdW-DF2 force constants of an adsorbate by finite differences in our DFT code, 6 runs (132 atoms): 1,038 to 4,260 s each on 16 vCPUs (AMD EPYC, Intel Xeon)."]}